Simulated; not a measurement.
{"formula": "Ba3Bi2O6", "space_group": "I4/mmm", "property": "orbital make-up of the electronic states", "method": {"name": "r²SCAN, with Löwdin's projections of the states", "program": "our DFT code", "known_error": "In our tests on 61 crystals, our DFT code and VASP agreed within 0.05 eV on a centre and 1 point on a share nine times in ten, but another choice of orbitals often changes a share by 10 to 60% of itself, and typically moves a centre by 0.1 eV, or by 0.3 for an early metal's d and 0.7 for a metal's p."}, "notes": ["Our DFT code projects the states on free atoms' orbitals, made orthogonal by Löwdin's method, and our own script averages over energy, so counts and shares are approximate.", "A shell's centre is the mean energy of the middle 80% of its filled states, over all its element's atoms, and its marks are the means around their 10% and 90% points. Its count includes its share of the bonds, so a formally empty shell has one too.", "What a shell has below the lowest energy that is counted, as in the 2s bands of N, O and F, is left out, so its count can be short.", "Energies are from the valence-band top, and states are counted down to −12 eV, or −17 for Ba 5p and Bi 6s. A shell may have gaps between its marks, so its centre is a mean and needn't be a level. Weight in a distant band can pull a mark far out, and the centre too.", "The shares of the highest filled and the lowest empty state are means over any states that are degenerate with them. Those within 0.3 eV can differ, since a flatter band nearby can outweigh that state.", "The rest of the states lies in shells that aren't named, such as most elements' outer s, or in no orbital, as between the atoms. Most metals' empty p shells aren't projected on, so their neighbours' counts and shares take in part of that weight.", "The empty d shell of Ba is projected on for the shares, and not for the counts.", "The d shell of Ba is wide enough to take in part of the neighbours' states, so its weight in the filled states can be too high.", "These states are calculated without spin–orbit coupling, which would split Ba 5p and Bi 6p."], "caution": "The crystal's structure or ground state is in some doubt; see the notes after the results.", "values": {"filled_shells": {"Ba 5p": {"electrons_per_atom": 5.9, "centre_eV": -13.74, "lower_mark_eV": -14.2, "upper_mark_eV": -13.3}, "Bi 6s": {"electrons_per_atom": 1.6, "centre_eV": -9.74, "lower_mark_eV": -12.0, "upper_mark_eV": -2.1}, "Bi 6p": {"electrons_per_atom": 1.5, "centre_eV": -5.15, "lower_mark_eV": -6.8, "upper_mark_eV": -2.5}, "O 2p": {"electrons_per_atom": 5.1, "centre_eV": -3.88, "lower_mark_eV": -5.7, "upper_mark_eV": -2.8}}, "shares_within_0.3_eV_of_the_valence_band_top_percent": {"O 2p": 57, "Bi 6s": 25, "Bi 6p": 12, "Ba 5d": 2, "the rest": 3}, "shares_within_0.3_eV_of_the_conduction_band_bottom_percent": {"Ba 5d": 37, "Bi 6p": 25, "O 2p": 18, "Bi 6s": 11, "the rest": 9}, "shares_of_the_highest_filled_state_percent": {"O 2p": 60, "Bi 6s": 27, "Bi 6p": 10, "Ba 5d": 1, "the rest": 2}, "shares_of_the_lowest_empty_state_percent": {"Ba 5d": 38, "Bi 6p": 27, "O 2p": 16, "Bi 6s": 10, "the rest": 9}}, "structure": {"cell": {"a": 4.569, "c": 20.377}, "sites": [["Ba", "2a", 0, 0, 0], ["Ba", "4e", 0, 0, 0.1808], ["Bi", "4e", 0, 0, 0.4067], ["O", "4e", 0, 0, 0.3041], ["O", "8g", 0, 0.5, 0.0927]], "relaxed_in": "r²SCAN", "starting_structure": "a calculated one, made by putting other elements into a structure from the Materials Project or the Crystallography Open Database and relaxing it with the learned potential PET-OMat"}, "ground_state": {"method": "r²SCAN", "program": "our DFT code", "energy_above_hull_meV_per_atom": 42, "magnetic_order": "none"}, "notes_on_the_results": {"notes": ["The highest energy at which Ba 5p holds most of the states is −13.25 eV, and the next band begins 0.90 eV above that.", "The remaining notes are on the crystal's structure and ground state.", "The crystal lies 42 meV per atom above another structure of this formula, one built by analogy with a form of Ba₃Sb₂O₆, in space group P-1.", "At its size, the gap in r²SCAN is typically 20 to 40% too narrow, by our tests, and can be under half the real one."]}, "run_times": {"this_property": ["Our DFT code, r²SCAN single point with density of states, 2 runs (11 atoms, 7×7×7 k-mesh, 13×13×13 k-mesh for the density of states): 15 to 26 s each on 16 vCPUs (AMD EPYC).", "Of these, the runs added for the analysis of the shells (methods run: r²SCAN) used 6.9 vCPU-minutes.", "Of these, the runs added for the analysis of the band edges (methods run: r²SCAN) used 4.0 vCPU-minutes.", "A calculation may also rest on runs that weren't added for it."]}}